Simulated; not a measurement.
{"formula": "Zr3Al3Si2", "space_group": "P-62m", "property": "Bader charges", "method": {"name": "r²SCAN, with Bader's analysis of the density", "program": "our DFT code", "known_error": "In our tests on over 100 crystals, our DFT code's and VASP's mean charges of an element differed by 0.01 e in the median, and by about 0.3 e at most, in perchlorates, where our DFT code's match a calculation with all the electrons."}, "notes": ["A Bader charge is not an oxidation state: in a salt it's usually smaller, and in an alloy it also counts how the atoms share the space.", "Our own script averages the atoms' charges, and gives any maximum of the density on a bond between two like atoms of a non-metal or metalloid to those atoms.", "Electrons between the atoms, as in an electride, count as an atom's unless the density has a maximum there."], "values": {"mean_charges_e": {"Zr": 1.27, "Al": 0.32, "Si": -2.39}, "mean_basin_volumes_Å3": {"Zr": 15.5, "Al": 15.5, "Si": 24.5}}, "structure": {"cell": {"a": 6.583, "c": 3.787}, "sites": [["Zr", "3f", 0.3824, 0, 0], ["Al", "3g", 0.7546, 0, 0.5], ["Si", "2d", "1/3", "2/3", 0.5]], "relaxed_in": "r²SCAN", "starting_structure": "a calculated one from the Alexandria database"}, "ground_state": {"method": "r²SCAN", "program": "our DFT code", "energy_above_hull_meV_per_atom": 71, "magnetic_order": "none"}, "run_times": {"this_property": ["Our DFT code, r²SCAN single point with Bader charges (8 atoms, 832 k-points): 23 s on 4 vCPUs (AMD EPYC)."]}}